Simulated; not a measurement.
{"formula": "Mg3FeO4", "space_group": "C2/m", "property": "refractive index and optical absorption", "method": {"name": "r²SCAN+U by independent particles, moved to HSE06's gap, without excitons, local fields, phonons or spin–orbit coupling", "program": "dft", "known_error": "We have no test on magnets, and in our tests on 54 other crystals with direct gaps over 1.2 eV, it missed the refractive index measured below the gap by 3% on average."}, "notes": ["In a magnet one shift for all transitions is crude, and those within an ion's own shell, which colour many such crystals, are missing.", "The onsets share the error of HSE06's gap. In our tests on 44 magnetic insulators of 3d metals, HSE06 missed the measured gap, mostly an edge of absorption, by 0.7 eV on average, and was usually too wide.", "The remaining notes are on the crystal's structure and ground state.", "In our tests on oxides, the gap in r²SCAN with a U missed measured ones by 0.5 eV on average, and was about as often too wide as too narrow.", "r²SCAN+U can choose the wrong magnetic order, or give one to a crystal that really has none.", "With a U, an order of the d orbitals can distort a crystal far more than it really does."], "caution": "The crystal's structure or ground state is in some doubt; see the notes after the results.", "structure": {"cell": {"a": 5.986, "b": 8.556, "c": 2.986, "beta": 91.38}, "sites": [["Mg", "2a", 0, 0, 0], ["Mg", "4f", 0.25, 0.25, 0.5], ["Fe", "2b", 0, 0.5, 0], ["O", "4g", 0, 0.2435, 0], ["O", "4i", 0.2446, 0, 0.518]], "relaxed_in": "r²SCAN+U (U = 2.5 eV on Fe)", "starting_structure": "a calculated one from the Alexandria database"}, "values": {"refractive_index_at_long_wavelengths": 1.82, "electronic_permittivity": 3.31, "refractive_index_at_589_nm": 1.85, "refractive_index_at_589_nm_by_polarisation": {"at 40° from c": 1.84, "along b": 1.84, "at 41° from a": 1.86}, "birefringence_at_long_wavelengths": 0.014, "birefringence_at_589_nm": 0.017, "abbe_number": 42, "onset_of_direct_absorption_at_1_per_μm_eV": 4.66, "onset_above_band_gap_eV": 1.14, "onset_of_direct_absorption_at_10_per_μm_eV": 5.75, "direct_absorption_at_589_nm_per_μm": 0, "efficiency_of_an_ideal_solar_cell_0.5_μm_thick_by_direct_absorption_percent": 0.0}, "ground_state": {"method": "r²SCAN+U", "program": "dft", "energy_above_hull_meV_per_atom": 13, "magnetic_order": "antiferromagnetic"}, "notes_on_the_results": {"notes": ["Every transition is moved up by 0.39 eV, which makes the least direct gap 3.53 eV, as in HSE06. That is also its band gap.", "The transition across r²SCAN+U's least direct gap is forbidden or nearly so: its Kane energy 2|p|²/m is under 0.01 eV. The first transition at that point whose mean Kane energy is 1 eV or more lies 2.04 eV higher.", "Direct absorption that is under 1 per μm, but can still matter in a thick piece, begins at the least direct gap of 3.53 eV.", "Some polarisation reaches 1 per μm at 4.62 eV, and at 4.88 eV all of them do, a spread of 0.26 eV. The first polarisation lies nearly perpendicular to the bc plane and the last along b, 90° apart.", "Up to 11 eV, the mean ε₂, smoothed by 0.1 eV, has peaks of 0.41 at 4.9 eV, 2.7 at 7.0 eV, 2.7 at 8.4 eV and 2.8 at 10.2 eV.", "The remaining notes are on the crystal's structure and ground state.", "The crystal's relaxation began in space group Cmmm with 8 atoms in the primitive cell, and didn't keep that symmetry.", "The lowest calculated mixture of competing phases rests on the fitted energy of Fe, with which that metal's compounds are usually off by 0.1 eV for each of its atoms, and seldom by over 0.3. Alloys and other metal-rich compounds of Fe are left out in r²SCAN+U, and one of them might lower the mixture."]}, "run_times": {"this_property": ["HSE06 single point with band energies, 2 runs (16 atoms, 45 k-points, bands at 5 k-points, spin-polarised): 41 to 58 s each on 16 vCPUs (AMD EPYC).", "PBEsol+U single point, 2 runs (16 atoms, 3×3×3 k-mesh, spin-polarised): 6 to 10 s each on 4 vCPUs (AMD EPYC).", "PBEsol+U search for the lowest filling of the orbitals (16 atoms, 3×3×3 k-mesh, spin-polarised, light settings): 29 s on 4 vCPUs (AMD EPYC).", "r²SCAN+U single point with independent-particle optics (16 atoms, 294 k-points, 119 bands, k·p interpolation between the k-points, spin-polarised): 52 s on 16 vCPUs (AMD EPYC).", "r²SCAN+U single point with independent-particle optics (16 atoms, 294 k-points, 1 k-point for the optics, 33 empty bands, spin-polarised): 39 s on 16 vCPUs (AMD EPYC).", "Together these used 54 vCPU-minutes."]}}